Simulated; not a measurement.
{"formula": "KPbCeBr6", "space_group": "P-31c", "property": "effective masses", "method": {"name": "r²SCAN+U without spin–orbit coupling or phonons, as the bare bands' conductivity masses, averaged over each edge's carriers at 300 K", "program": "The DFT code and BoltzTraP2 26.3.1", "known_error": "Our tests don't cover masses that fail their checks, or that are from a gap under 0.1 eV."}, "notes": ["Values are capped at 50 mₑ. A heavier mass is only rough, and the interpolation's noise can make it far too light.", "These masses can depend strongly on the U, and with the same U two codes differed by a quarter in one of our tests. Real carriers in such a crystal may hop as small polarons, which are left out.", "The remaining notes are on the crystal's structure and ground state.", "In our tests on UO₂, CeO₂ and CeF₃, the gap in r²SCAN+U was about 1 to 3 eV too narrow (against the measured gaps in Chen and Kaltsoyannis, J. Phys. Chem. C 126, 11426, 2022; Lukens et al., Chemical Science, 2023; and Itoh et al., Journal of Luminescence, 2009).", "r²SCAN+U can choose the wrong magnetic order, or give one to a crystal that really has none."], "caution": "Some of these results are doubtful; see the notes after them.", "structure": {"cell": {"a": 7.718, "c": 13.888}, "sites": [["K", "2b", 0, 0, 0], ["Pb", "2c", "1/3", "2/3", 0.25], ["Ce", "2d", "2/3", "1/3", 0.25], ["Br", "12i", 0.0107, 0.3662, 0.6301]], "relaxed_in": "r²SCAN+U (U = 1 eV on Ce)", "starting_structure": "a calculated one from the Alexandria database"}, "values": {"electron_mass_mₑ": null, "hole_mass_mₑ": null}, "ground_state": {"method": "r²SCAN+U", "program": "dft", "energy_above_hull_meV_per_atom": 20, "magnetic_order": "ferromagnetic", "kind_of_order_is_decided_in_this_method": false}, "notes_on_the_results": {"notes": ["Carrier masses, by BoltzTraP2 on the DFT code's bands in r²SCAN+U without spin–orbit coupling, whose gap is 2.16 eV. They are averaged over the carriers in all of a band edge's valleys at 300 K, with one relaxation time. The figures in these notes are only a guide, and aren't given as values.", "Electrons, whose edge lies at M: 2400 mₑ in the ab plane and 1600 along c, with a harmonic mean of 2000. Their density-of-states mass, that of one band with both spins which would hold as many carriers as all their valleys do, is 38.4 mₑ. At the edge's own wavevector, the next band of its spin lies 0.01 eV higher. Among the states within 0.1 eV of the edge, that vertical distance falls to zero. The other spin's edge lies about 0.83 eV higher.", "Holes, whose edge lies at M: over 100000 mₑ in all directions. Their density-of-states mass, that of one band with both spins which would hold as many carriers as all their valleys do, is 22.8 mₑ. Two bands of one spin meet at the edge, to within 5 meV. The other spin's edge lies about 1.07 eV lower.", "The interpolation failed our checks on a uniform k-mesh of 75 points, so these masses are from one of 320, with any finer points near the band edges.", "These masses aren't settled, since they fail our usual checks: the electrons' interpolated slopes are too far from the calculated ones.", "The remaining notes are on the crystal's structure and ground state.", "The magnetic order is undecided, since the lowest states are too close to rank with confidence. The spins lie 7.7 Å or more apart and hardly couple, so they would be paramagnetic at all but the lowest temperatures."]}, "run_times": {"this_property": ["r²SCAN+U single point with band energies, 11 runs (18 atoms, 75 k-points, spin-polarised): from 35 s (bands at 12 k-points) to 5.6 min (bands at 320 k-points) on 16 vCPUs, summing to 25 min.", "BoltzTraP2, band interpolation and Boltzmann transport, 2 runs (18 atoms, 8 bands): 4 s (12 irreducible k-points) and 4 s (40 irreducible k-points) on 4 vCPUs (AMD EPYC).", "Together these used 6.8 vCPU-hours."]}}